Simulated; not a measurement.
{"formula": "GdLuCu2O2S2", "space_group": "P4mm", "property": "effective masses", "method": {"name": "r²SCAN without spin–orbit coupling or phonons, as the bare bands' conductivity masses, averaged over each edge's carriers at 300 K", "program": "The DFT code and BoltzTraP2 26.3.1", "known_error": "We have no test on magnets, whose masses depend strongly on the functional."}, "notes": ["A carrier's mass is the harmonic mean over directions.", "The distance to the next band is the least at one k-point, among the states within 0.1 eV of the edge.", "Spin–orbit coupling on its heavy atoms can change the masses markedly.", "r²SCAN puts lutetium's filled 4f level too high, so it may form the valence top here or mix into it, where a real crystal's doesn't.", "The moments are held in their order, which a real crystal may have lost at 300 K. Another order, even of nearly the same energy, can halve or double a heavy mass.", "The remaining notes are on the crystal's structure and ground state.", "The gap in r²SCAN is typically 20 to 30% too narrow, by our tests.", "r²SCAN can choose the wrong magnetic order, or give one to a crystal that really has none."], "values": {"electron_mass_mₑ": 0.35, "electron_masses_by_direction_mₑ": {"in the ab plane": 0.29, "along c": 0.57}, "electron_density_of_states_mass_mₑ": 0.35, "effective_density_of_conduction_states_at_300_K_per_cm3": 5.2e+18, "distance_to_the_next_conduction_band_of_its_spin_eV": 0.63, "hole_mass_mₑ": 1.2, "hole_masses_by_direction_mₑ": {"in the ab plane": 0.9, "along c": 4.1}, "hole_density_of_states_mass_mₑ": 2.9, "effective_density_of_valence_states_at_300_K_per_cm3": 1.2e+20, "distance_to_the_next_valence_band_of_its_spin_eV": 0.0}, "structure": {"cell": {"a": 3.794, "c": 8.34}, "sites": [["Gd", "1a", 0, 0, 0], ["Lu", "1b", 0.5, 0.5, 0.2748], ["Cu", "2c", 0.5, 0, 0.6366], ["O", "2c", 0.5, 0, 0.1464], ["S", "1a", 0, 0, 0.465], ["S", "1b", 0.5, 0.5, 0.8146]], "relaxed_in": "r²SCAN", "starting_structure": "a calculated one from the Open Quantum Materials Database"}, "ground_state": {"method": "r²SCAN", "program": "dft", "energy_above_hull_meV_per_atom": 42, "magnetic_order": "antiferromagnetic"}, "notes_on_the_results": {"notes": ["Two bands of one spin meet at the valence top, to within 5 meV.", "The magnetic cell is twice as large as the crystal's primitive cell. That folds the bands, so the next band can be the same one, brought from another wavevector."]}, "run_times": {"this_property": ["r²SCAN single point with band energies, 6 runs (16 atoms, 150 k-points, spin-polarised): from 16 s (bands at 32 k-points) to 2.1 min (bands at 320 k-points) on 16 vCPUs, summing to 7.2 min.", "r²SCAN single point with band energies (16 atoms, 150 k-points, bands at 1 k-point, spin-polarised): 52 s on 4 vCPUs (Intel Xeon).", "BoltzTraP2, band interpolation and Boltzmann transport (16 atoms, 6 bands, 464 irreducible k-points): 13 s on 4 vCPUs (AMD EPYC).", "Together these used 2.0 vCPU-hours."]}}